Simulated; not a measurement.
{"formula": "La2CoRuO6", "space_group": "P2_1/c", "property": "electronic permittivity and Born charges", "method": {"name": "HSE06 perturbation theory, with the ions held, on the structure from r²SCAN+U (U = 2.3 eV on Co), in its magnetic order", "program": "dft", "known_error": "In our tests of HSE06 on 15 magnetic insulators, beside four in which it gave no value or didn't finish, the electronic permittivity was typically 6% from the measured one, and no crystal's mean error was much over 10%, except in two compounds of Eu, whose values were 20 and 51% too high, but no tested crystal had a moment on a 4d or 5d metal."}, "notes": ["The indices and the reflectance, at normal incidence, hold well below the gap and above the vibrations, and the polarisability is by Clausius and Mossotti's relation. A single permittivity is a mean over directions, and the single index and the reflectance follow from the mean electronic permittivity. The principal indices are listed lowest first, and the birefringence is their spread.", "Tensors have x along a and y in the plane of a and b, and a Born tensor is that of the atom at its site's listed position, with a row for each direction of the field. An element's sites are numbered in the structure's order.", "The structure's stability wasn't tested in HSE06.", "The remaining notes are on the crystal's structure and ground state.", "r²SCAN+U can choose the wrong magnetic order, or give one to a crystal that really has none."], "caution": "Some of these results are doubtful; see the notes after them.", "structure": {"cell": {"a": 5.558, "b": 5.769, "c": 9.57, "beta": 125.3}, "sites": [["La", "4e", 0.2661, 0.0538, 0.7495], ["Co", "2a", 0, 0, 0], ["Ru", "2d", 0.5, 0, 0.5], ["O", "4e", 0.1722, 0.02, 0.259], ["O", "4e", 0.25, 0.7028, 0.044], ["O", "4e", 0.3473, 0.2081, 0.0464]], "relaxed_in": "r²SCAN+U (U = 2.3 eV on Co)", "starting_structure": "a calculated one from the Materials Project"}, "values": {"electronic_permittivity": 5.46, "refractive_index": 2.34, "principal_refractive_indices": [2.315, 2.334, 2.361], "birefringence": 0.046, "reflectance_below_the_gap": 0.161, "electronic_polarisability_Å3_per_formula_unit": 17.9, "electronic_permittivity_tensor": [[5.36, 0, -0.01], [0, 5.45, 0], [-0.01, 0, 5.57]], "born_charges_e": [{"site": "La", "mean": 4.29, "tensor": [[4.35, -0.32, -0.24], [-0.25, 4.27, 0.07], [0.13, 0.35, 4.25]]}, {"site": "Co", "mean": 2.57, "tensor": [[2.54, -0.2, 0.15], [0.12, 2.66, -0.06], [-0.24, 0.03, 2.51]]}, {"site": "Ru", "mean": 4.31, "tensor": [[3.81, -0.1, 0.27], [0.02, 3.9, -0.17], [0.19, 0.03, 5.23]]}, {"site": "O1", "mean": -2.66, "tensor": [[-2.32, -0.23, -0.44], [-0.25, -1.91, 0.22], [-0.51, 0.21, -3.76]]}, {"site": "O2", "mean": -2.52, "tensor": [[-2.88, 0.59, 0.16], [0.6, -2.49, -0.11], [0.21, -0.04, -2.19]]}, {"site": "O3", "mean": -2.54, "tensor": [[-2.31, -0.67, 0.31], [-0.52, -3.14, 0.49], [0.19, 0.4, -2.17]]}]}, "ground_state": {"method": "r²SCAN+U", "program": "dft", "energy_above_hull_meV_per_atom": 0, "magnetic_order": "antiferromagnetic"}, "notes_on_the_results": {"notes": ["Where the gap without exact exchange is narrow or closed, as it is here, HSE06's electronic permittivity can be far off.", "The remaining notes are on the crystal's structure and ground state.", "The crystal has moments on Ru, which has no U, and in our tests on such compounds the gap in r²SCAN+U was typically a third of HSE06's.", "The ground state leaves out spin–orbit coupling, which is strong on Ru, and can change or remove the moments, and with them the order and any gap."]}, "run_times": {"this_property": ["HSE06 single point (20 atoms, 36 k-points, spin-polarised): 31 min on 16 vCPUs (AMD EPYC).", "HSE06 DFPT permittivity and Born charges with their ground state (20 atoms, 36 k-points, further k-points of its own for the field's response, spin-polarised): 13 min on 32 vCPUs (Intel Xeon).", "Together these used 15 vCPU-hours."]}}